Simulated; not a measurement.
{"formula": "CaAg3Au", "space_group": "I4mm", "property": "orbital make-up of the electronic states", "method": {"name": "r²SCAN, with Löwdin's projections of the states", "program": "our DFT code", "known_error": "In our tests on 61 crystals, our DFT code and VASP agreed within 0.05 eV on a centre and 1 point on a share nine times in ten, but another choice of orbitals often changes a share by 10 to 60% of itself, and typically moves a centre by 0.1 eV, or by 0.3 for an early metal's d and 0.7 for a metal's p."}, "notes": ["Our DFT code projects the states on free atoms' orbitals, made orthogonal by Löwdin's method, and our own script averages over energy, so counts and shares are approximate.", "A shell's centre is the mean energy of the middle 80% of its filled states, over all its element's atoms, and its marks are the means around their 10% and 90% points. Its count includes its share of the bonds, so a formally empty shell has one too.", "Energies are from the Fermi level, and states are counted down to −12 eV. A shell may have gaps between its marks, so its centre is a mean and needn't be a level. Weight in a distant band can pull a mark far out, and the centre too.", "Densities of states are of both spins, and are converged to about 5%, except beside narrow peaks and in dips. Those at the Fermi level are averaged over about 0.1 eV, so beside a steep edge they take in its tail.", "The empty d shell of Ca is projected on for the shares, and not for the counts.", "The d shell of Ca is wide enough to take in part of the neighbours' states, so its weight at the Fermi level can be too high.", "These states are calculated without spin–orbit coupling, which would split Au 5d."], "caution": "Some of these results are doubtful; see the notes after them.", "values": {"filled_shells": {"Ag 4d": {"electrons_per_atom": 9.9, "centre_eV": -4.79, "lower_mark_eV": -6.0, "upper_mark_eV": -3.5}, "Au 5d": {"electrons_per_atom": 9.8, "centre_eV": -4.72, "lower_mark_eV": -6.0, "upper_mark_eV": -3.4}}, "states_at_the_fermi_level_per_eV_per_atom": 0.39, "mean_states_per_eV_per_atom_in_ranges_from_the_fermi_level": {"−1.5 to 0 eV": 0.25, "−0.3 to 0 eV": 0.32, "0 to 0.3 eV": 0.41, "0 to 1.5 eV": 0.41}, "shares_at_the_fermi_level_percent": {"Ca 3d": 20, "Ag 4d": 7, "Au 5d": 3, "the rest": 70}, "states_at_the_fermi_level_per_eV_per_atom_of_its_element": {"Ca 3d": 0.39, "Ag 4d": 0.047, "Au 5d": 0.054}}, "structure": {"cell": {"a": 4.036, "c": 13.188}, "sites": [["Ca", "2a", 0, 0, 0], ["Ag", "2a", 0, 0, 0.3835], ["Ag", "4b", 0, 0.5, 0.2372], ["Au", "2a", 0, 0, 0.5872]], "relaxed_in": "r²SCAN", "starting_structure": "a calculated one from the Alexandria database"}, "ground_state": {"method": "r²SCAN", "program": "our DFT code", "energy_above_hull_meV_per_atom": 79, "magnetic_order": "none"}, "notes_on_the_results": {"notes": ["Within 1.5 eV of the Fermi level the density of states, per eV and atom and averaged over about 0.1 eV, is highest (0.45) at +0.90 eV. Within 1.5 eV of the Fermi level it is lowest (0.20) at −1.45 eV.", "The rest of the states lies in shells that aren't named, such as most elements' outer s, or in no orbital, as between the atoms. At the Fermi level it is so large that the named shells are a poor description. Most metals' empty p shells aren't projected on, so their neighbours' counts and shares take in part of that weight."]}, "run_times": {"this_property": ["Our DFT code, r²SCAN single point with density of states, 2 runs (5 atoms, 9×9×9 k-mesh, 17×17×17 k-mesh for the density of states): 20 to 24 s each on 16 vCPUs.", "Of these, the runs added for the analysis of the shells (methods run: r²SCAN) used 5.3 vCPU-minutes.", "Of these, the runs added for the analysis of the Fermi level (methods run: r²SCAN) used 6.4 vCPU-minutes.", "A calculation may also rest on runs that weren't added for it."]}}